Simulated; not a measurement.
{"formula": "La5Si4", "space_group": "P4_12_12", "property": "electric field gradients and quadrupole couplings", "method": {"name": "r²SCAN", "program": "dft", "known_error": "In our tests on 74 crystals, none a known magnet or with a U, 83 quadrupole couplings lay typically 10% from the measured ones, but small ones can be far off, and in four salts with nearly degenerate d orbitals Fe's Mössbauer splittings were mostly 1.6 to 3 times too large."}, "notes": ["The gradients are for atoms at rest. Vzz is the tensor's principal value of largest size. A coupling is the size of eQVzz/h, for the isotope's tabulated quadrupole moment Q (Stone, IAEA, INDC(NDS)-0833, 2021). A site's number counts its element's sites in the structure's order.", "The gradients are those of the magnetic state, whose order, uneven filling of the orbitals or slight distortion can give a site a gradient or an asymmetry that the structure's symmetry forbids. Where it makes a site's atoms differ, the largest is given. An NQR line leaves out the hyperfine field of that order, which would split it."], "caution": "Some of these results are doubtful; see the notes after them.", "values": {"sites": {"La1": {"Vzz_1e21_V_per_m2": -2.25, "asymmetry": 0.48, "Vzz_axis": "at 47° to its shortest bond (to Si)", "isotope": "139La", "quadrupole_coupling_size_MHz": 11.2, "highest_NQR_line_MHz": 2.35}, "La2": {"Vzz_1e21_V_per_m2": 8.45, "asymmetry": 0.22, "Vzz_axis": "towards a neighbouring Si", "isotope": "139La", "quadrupole_coupling_size_MHz": 42.1, "highest_NQR_line_MHz": 8.97}, "La3": {"Vzz_1e21_V_per_m2": -7.3, "asymmetry": 0.2, "Vzz_axis": "towards a neighbouring Si", "isotope": "139La", "quadrupole_coupling_size_MHz": 36.3, "highest_NQR_line_MHz": 7.76}, "Si1": {"Vzz_1e21_V_per_m2": 2.39, "asymmetry": 0.6}, "Si2": {"Vzz_1e21_V_per_m2": 2.62, "asymmetry": 0.7}}}, "structure": {"cell": {"a": 8.048, "c": 15.755}, "sites": [["La", "4a", 0.1924, 0.1924, 0], ["La", "8b", 0.011, 0.6206, 0.697], ["La", "8b", 0.0225, 0.1261, 0.6255], ["Si", "8b", 0.0797, 0.2895, 0.809], ["Si", "8b", 0.1705, 0.8042, 0.9565]], "relaxed_in": "r²SCAN", "starting_structure": "a measured one from the Crystallography Open Database"}, "ground_state": {"method": "r²SCAN", "program": "dft", "energy_above_hull_meV_per_atom": 6, "magnetic_order": "ferromagnetic", "kind_of_order_is_decided_in_this_method": false}, "notes_on_the_results": {"notes": ["At Si1 and Si2, a coarser mesh of k-points may change the gradient by up to a quarter, or by 0.04 × 10²¹ V/m² where it is small.", "The remaining notes are on the crystal's structure and ground state.", "The magnetic order is undecided, since the lowest states are too close to rank with confidence. DFT often gives a metal weak moments that the real one lacks, so this one's may not be real."]}, "run_times": {"this_property": ["r²SCAN single point with electric field gradients, 2 runs (36 atoms, spin-polarised): 13 min (75 k-points) and 26 min (100 k-points) on 16 vCPUs (AMD EPYC)."]}}